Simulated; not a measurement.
{"formula": "Ni5Ga", "space_group": "C2/m", "property": "magnetocrystalline anisotropy and orbital moments", "method": {"name": "r²SCAN with spin–orbit coupling, in the projected form, by second variation, summed by tetrahedra, without the spins' canting", "program": "dft", "known_error": "On 20 ferromagnetic metals in our tests, given their measured structures and orders, it had the measured easy direction for 16 and the anisotropy constant within a factor of two for 10, but another order can reverse its sign. r²SCAN has no unique form for spins that can tilt. On 60 random magnets with small cells, in the DFT code but with smearing, older PAW data and coarser k-meshes, the spin–orbit part in its multicollinear form, which we trust less, differed from the projected form's by a median of 21%, and had the other sign for 6."}, "notes": ["The anisotropy field is 2K/M, the magnetic hardness is √(K/μ₀M²), and the bound on the energy product is for a coercivity as large as that field.", "The anisotropy is for 0 K, and includes the dipolar energy. We haven't tested the orbital moments against measurements.", "An element's sites are numbered as they come in the structure.", "The remaining notes are on the crystal's structure and ground state.", "r²SCAN can give a metal moments that are too large, or that the real one lacks, and can choose the wrong order."], "caution": "The crystal's structure or ground state is in some doubt; see the notes after the results.", "values": {"anisotropy_constant_MJ_per_m3": 0.48, "anisotropy_energy_meV_per_magnetic_atom": 0.04, "easy_axis": "[1 0 0.06]", "direction_is_clear_of_the_k_point_error": true, "anisotropy_field_T": 2.8, "magnetic_hardness_parameter": 1.82, "bound_on_the_energy_product_kJ_per_m3": 37, "spin_magnetisation_T": 0.43, "orbital_moments_μB": {"spins along [1 0 0.06]": {"Ni1": 0.033, "Ni2": 0.048, "Ni3": 0.027}, "spins along b": {"Ni1": 0.032, "Ni2": 0.046, "Ni3": 0.024}}}, "structure": {"cell": {"a": 7.814, "b": 3.532, "c": 4.971, "beta": 107.62}, "sites": [["Ni", "2a", 0, 0, 0], ["Ni", "4i", 0.3326, 0, 0.1616], ["Ni", "4i", 0.3334, 0, 0.6698], ["Ga", "2c", 0, 0, 0.5]], "relaxed_in": "r²SCAN", "starting_structure": "a calculated one from the Alexandria database"}, "ground_state": {"method": "r²SCAN", "program": "dft", "energy_above_hull_meV_per_atom": 30, "magnetic_order": "ferromagnetic"}, "notes_on_the_results": {"notes": ["Spin–orbit coupling is added to the collinear state by second variation. In r²SCAN the spin moments within atomic spheres are Ni1 0.58, Ni2 0.61, Ni3 0.44 μB.", "The easiest direction is [1 0 0.06]. Spins along b cost 0.0395 meV per magnetic atom more, and along [0.17 0 1], the hardest, 0.0403. The barrier between the first two is K = 0.48 MJ/m³, to within about 0.04 from the k-points and how they are summed.", "In meV per magnetic atom, the energy along b less that along [1 0 0.06] is made of +0.045 from spin–orbit coupling in second variation with smearing, −0.005 from removing the smearing and +0.000 from the dipolar fields between the atoms (without a sample's shape). Half the change in each element's spin–orbit energy is Ni +0.045, Ga +0.000. That splits what two elements cause together equally between them, and would add up to the first part if second order were exact.", "Orbital moments are means over a site's atoms, projected on orthogonalised (Löwdin) atomic orbitals, in second variation, and positive where parallel to the atom's spin.", "The dipolar part is summed over the spin density of the run without spin–orbit coupling. It leaves out each atom's field on itself, taking an atom to be all the points that lie nearest to it.", "In its projected form, r²SCAN sees the spin density only along the direction that is being tested, so a tilt of the spins away from that direction has no exchange field. Symmetry lets the spins cant when they lie along some of these directions. The projected form leaves out the energy of that canting, which can exceed the whole anisotropy, and reverse its sign.", "The finest k-mesh has 4,608 points. The directions' energies are summed on it by tetrahedra, which have no smearing but converge more slowly with the k-mesh. The density, the spin and orbital moments and the elements' shares have a Gaussian smearing of 0.1 eV. The PAW data and the cutoff, of 528 eV, are the defaults of the DFT code.", "The remaining notes are on the crystal's structure and ground state.", "Another structure of this formula, one from Alexandria in space group Cmmm, lies 13 meV per atom below the crystal."]}, "run_times": {"this_property": ["r²SCAN single point (6 atoms, 576 k-points, spin-polarised): 21 s on 4 vCPUs (Intel Xeon).", "NumPy and SciPy, dipolar sum over the spin density: 2 s on 4 vCPUs (Intel Xeon).", "r²SCAN single point with force-theorem magnetic anisotropy, continued from the converged state (6 atoms, 576 k-points, 4,608-point k-mesh for the non-self-consistent bands, spin-polarised): 3.1 min on 4 vCPUs (Intel Xeon).", "Together these used 14 vCPU-minutes."]}}